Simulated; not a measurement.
{"formula": "ZnGeP2", "space_group": "I-42d", "property": "relaxed structure and ground state", "method": {"name": "r²SCAN+D4", "program": "dft", "in_general": "The crystal is relaxed with density functional theory in a plane-wave PAW code, using r²SCAN+D4, with spin. That is r²SCAN, a meta-GGA functional, with the D4 correction for dispersion forces. DFT starts from a learned potential's guess (PET-MAD or PET-OMat) where that lies near the starting structure, and from the starting structure too where the guess goes far. A few collinear magnetic orders are tried wherever a moment survives, and the relaxation keeps the starting symmetry unless such an order lowers it. All this is at 0 K, for perfectly ordered crystals, without zero-point energy, spin–orbit coupling or a Hubbard U. D4 adds an attraction between pairs of atoms, whose strength goes by their elements, their numbers of neighbours and their estimated charges, and a term for triples. For many elements the pairs' strength can change abruptly with the number of neighbours, which put steps of up to 40 meV per atom in the energies of their measured crystals as we scaled the cells. Such steps turned up with Be, Na, Mg, K, Ca, Cr, Mn, Fe, Co, Ni, Rb, Sr, Tc, Ru, Pd, In, Sn, Cs, Ba, Eu, Re, Os, Tl and Pb, though seldom with some of them. Smaller ones, of up to about 7 meV per atom, also turned up with some of the other elements, most often Mo and W."}, "structure": {"cell": {"a": 5.427, "c": 10.691}, "sites": [["Zn", "4a", 0, 0, 0], ["Ge", "4b", 0, 0, 0.5], ["P", "8d", 0.2539, 0.25, 0.125]], "relaxed_in": "r²SCAN+D4", "starting_structure": "a measured one from the Crystallography Open Database", "before_relaxation": {"space_group": "I-42d", "cell": {"a": 5.46, "c": 10.76}, "sites": [["Zn", "4a", 0, 0, 0], ["Ge", "4b", 0, 0, 0.5], ["P", "8d", 0.264, 0.25, 0.125]]}}, "values": {"volume_Å3_per_atom": 19.68, "density_g_per_cm3": 4.22, "formation_energy_eV_per_atom": -0.289, "band_gap_eV": 1.41, "least_direct_gap_eV": 1.6, "magnetic_order": "none"}, "measured": ["Measured at an unlisted temperature: a = 5.460 Å and c = 10.760 Å (Pfister, Acta Crystallographica 11, 221, 1958; COD 2310649). The relaxed volume is 1.8% smaller. In the measured cell, the relaxed fractional coordinates put every atom within 0.06 Å of its measured place."], "notes_on_the_results": {"notes": ["Relaxed ZnGeP₂: space group I-42d, 8 atoms in the primitive cell, 19.68 Å³ per atom, 4.22 g/cm³", "Neighbours: Zn has 4 P at 2.35 Å [ZnP₄ tetrahedron]. Ge has 4 P at 2.33 Å [GeP₄ tetrahedron]. P has 2 Ge at 2.33 Å and 2 Zn at 2.35 Å. The shortest Zn–Zn distance is 3.81 Å, Zn–Ge 3.81 Å and Ge–Ge 3.81 Å.", "Formation energy: −0.289 eV per atom, from hcp Zn (space group P6_3/mmc), Ge (space group Fd-3m) and black P (space group Cmce; measured enthalpies start from red P or else from white P, which lies higher).", "Magnetism: no moments survive from a start with parallel spins.", "Band gap (r²SCAN+D4): 1.41 eV, indirect, from Γ to a point near k = (0.14, 0, 1). The least direct gap is 1.60 eV, at Γ. Here k is in the reciprocal axes of the conventional cell."]}, "run_times": {"this_calculation": ["r²SCAN+D4 single point, 2 runs (8 atoms): 12 s (75 k-points, spin-polarised) and 17 s (245 k-points) on 4 vCPUs (Intel Xeon).", "r²SCAN+D4 relaxation (8 atoms, 75 k-points, 4 steps): 12 s on 4 vCPUs (Intel Xeon).", "r²SCAN+D4 single point with band energies, 2 runs (8 atoms, 75 k-points): 11 s (bands at 62 k-points) and 18 s (bands at 21 k-points) on 4 vCPUs (Intel Xeon).", "Together these used 4.7 vCPU-minutes."]}}